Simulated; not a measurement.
{"formula": "HgSnSe", "space_group": "Cmme", "property": "Mössbauer parameters", "of": {"nucleus": "119Sn"}, "method": {"name": "r²SCAN+rVV10", "program": "dft", "known_error": "In our tests its isomer shifts missed 27 measured ones by 0.12 mm/s on average, and its splittings were typically a quarter off, and too large for tin(II)."}, "notes": ["The parameters are for atoms at rest. Velocities are for the γ ray of 23.87 keV. The splitting has the sign of eQVzz, for the excited level's tabulated quadrupole moment Q of −132 mb (Stone, IAEA, INDC(NDS)-0833, 2021).", "The isomer shift is against CaSnO₃ or SnO₂, from the density at the nucleus by a straight line that is fitted to the measured shifts of 27 sites. How well it ranks similar crystals hasn't been tested.", "Spin–orbit coupling is left out, which can move the gradients at and beside Hg and Sn. In our tests it moved some heavy elements' by next to nothing, and Bi's in Bi₂Se₃ by over half."], "structure": {"cell": {"a": 5.914, "b": 6.014, "c": 8.958}, "sites": [["Hg", "4c", 0, 0, 0], ["Sn", "4g", 0, 0.25, 0.3358], ["Se", "4g", 0, 0.25, 0.6444]], "relaxed_in": "r²SCAN+rVV10", "starting_structure": "a calculated one from the Alexandria database"}, "values": {"sites": {"Sn": {"isomer_shift_mm_per_s": 3.44, "quadrupole_splitting_mm_per_s": 0.88, "Vzz_1e21_V_per_m2": -10.5, "asymmetry": 0.24, "Vzz_axis": "along c (towards a neighbouring Se)"}}}, "ground_state": {"method": "r²SCAN+rVV10", "program": "dft", "energy_above_hull_meV_per_atom": 43, "magnetic_order": "none"}, "notes_on_the_results": {"notes": ["By Löwdin's projections, Sn's valence shell holds 1.86 s and 1.94 p electrons, of which the p orbital along the axis of Vzz holds 0.76 electrons, and the two across it 0.59 each on average. These counts move charge from anions to cations, so they compare only between sites with like neighbours, and to about 0.03 electron. In our tests an imbalance of under 0.2 electron followed the gradient poorly. In a few test crystals an s electron was worth about +3.6 mm/s of shift, and a p electron −0.4.", "The remaining notes are on the crystal's structure and ground state.", "The crystal's relaxation began in space group C2/m with 6 atoms in the primitive cell, and ended within 0.03 Å of the higher symmetry of space group Cmme."]}, "run_times": {"this_property": ["r²SCAN+rVV10 single point with electric field gradients, 2 runs (6 atoms): 16 s (1,210 k-points) and 19 s (2,560 k-points) on 16 vCPUs (AMD EPYC).", "r²SCAN+rVV10 single point (6 atoms, 588 k-points): 10 s on 16 vCPUs (AMD EPYC).", "Together these used 12 vCPU-minutes."]}}